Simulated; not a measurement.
{"formula": "Li2NiO2", "space_group": "P-3m1", "property": "band gap", "method": {"name": "HSE06, without phonons or spin–orbit coupling", "program": "dft", "known_error": "In our tests on 44 magnetic insulators of 3d metals, HSE06 missed the measured gap, mostly an edge of absorption, by 0.7 eV on average, and was usually too wide."}, "notes": ["Whether the gap is direct is judged in the zone of the magnetic cell, which is twice as large as the crystal's primitive cell and folds its bands.", "Excitations within a partly filled d shell can absorb light far below this gap.", "The remaining notes are on the crystal's structure and ground state.", "r²SCAN+U can choose the wrong magnetic order, or give one to a crystal that really has none."], "structure": {"cell": {"a": 3.089, "c": 5.026}, "sites": [["Li", "2d", "1/3", "2/3", 0.3582], ["Ni", "1a", 0, 0, 0], ["O", "2d", "1/3", "2/3", 0.7652]], "relaxed_in": "r²SCAN+U (U = 2.4 eV on Ni)", "starting_structure": "a calculated one from the Materials Project"}, "values": {"band_gap_eV": 5.18, "gap_type": "indirect", "least_direct_gap_eV": 5.34, "sizes_of_the_largest_moments_within_atomic_spheres_μB": {"Ni": 1.71, "O": 0.13}}, "ground_state": {"method": "r²SCAN+U", "program": "dft", "energy_above_hull_meV_per_atom": 0, "band_gap_eV": 3.91, "magnetic_order": "antiferromagnetic"}, "run_times": {"this_property": ["HSE06 single point with band energies (10 atoms, 72 k-points, bands at 3 k-points, spin-polarised): 8 s on 16 vCPUs (AMD EPYC)."]}}